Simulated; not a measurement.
{"formula": "In3AlSb4", "space_group": "I-42m", "property": "relaxed structure and formation energy", "method": {"name": "r²SCAN+rVV10", "program": "dft", "known_error": "On compounds with a large volume per atom in our tests, it missed measured formation enthalpies by 0.06 eV per atom and volumes by 1.7% on average."}, "notes": ["A learned potential took the relaxation's first steps, and DFT finished it. No distortion of lower symmetry was looked for, except any that an order of spins or orbitals brings, so the crystal may be unstable against one.", "The values with spin–orbit coupling rest on a further run, with no atom moved. All the others leave it out.", "The hull is built from a list of measured and predicted phases of these elements, in the same method. Most of those were relaxed by a learned potential and then loosely by DFT, which in a few left the potential's cell as it was.", "A label such as In1 counts that element's sites, in the structure's order.", "The formation energy is relative to fcc In, fcc Al and rhombohedral Sb.", "Our list of phases has no other structure of this formula, so none was compared.", "Without spin–orbit coupling, a narrow gap in r²SCAN+rVV10 of a compound of Sb, Te, Hg or Tl can be too wide as well as too narrow.", "With spin–orbit coupling a gap in r²SCAN+rVV10 is usually too narrow, so it needn't be nearer the real one than the gap without."], "caution": "Some of these results are doubtful; see the notes after them.", "structure": {"cell": {"a": 6.427, "c": 12.842}, "sites": [["In", "2a", 0, 0, 0], ["In", "4d", 0, 0.5, 0.25], ["Al", "2b", 0, 0, 0.5], ["Sb", "8i", 0.2395, 0.2395, 0.3793]], "relaxed_in": "r²SCAN+rVV10", "before_relaxation": {"source": "a guess, made by putting other elements into another crystal's structure, and relaxing or resizing it with learned potentials", "space_group": "I-42m", "cell": {"a": 6.452, "c": 12.886}, "sites": [["In", "2a", 0, 0, 0], ["In", "4d", 0, 0.5, 0.25], ["Al", "2b", 0, 0, 0.5], ["Sb", "8i", 0.2385, 0.2385, 0.3794]]}}, "values": {"formation_energy_eV_per_atom": -0.21, "energy_above_hull_meV_per_atom": 1, "cohesive_energy_eV_per_atom": 3.07, "band_gap_eV": 0.59, "gap_is_direct": true, "least_direct_gap_eV": 0.59, "density_g_per_cm3": 5.37, "volume_Å3_per_atom": 33.15, "magnetic_order": "none", "formation_energy_with_spin_orbit_eV_per_atom": -0.211, "band_gap_with_spin_orbit_eV": 0.37, "least_direct_gap_with_spin_orbit_eV": 0.37, "dimensions_of_bonding": 3, "is_polar": false, "nearest_neighbours_Å": {"Al–Sb": 2.67, "In–Sb": 2.82}, "neighbours": {"In1": "4 Sb at 2.83 Å [tetrahedron, angles 107 to 114°]", "In2": "4 Sb at 2.82 Å [tetrahedron]", "Al": "4 Sb at 2.67 Å [tetrahedron]", "Sb": "1 Al at 2.67 Å and 3 In (2 at 2.82 and 1 at 2.83 Å)"}, "lowest_mixture_of_other_formulas": [{"formula": "InSb", "space_group": "F-43m", "share_of_atoms": 0.5, "formation_energy_eV_per_atom": -0.201, "structure_is_from": "the Materials Project"}, {"formula": "InAlSb2", "space_group": "I-42d", "share_of_atoms": 0.5, "formation_energy_eV_per_atom": -0.221, "structure_is_from": "Alexandria"}], "energy_above_that_mixture_meV_per_atom": 1}, "notes_on_the_results": {"notes": ["With a gap as narrow as this crystal's, r²SCAN+rVV10 can put the wrong valley lowest, as it does in Ge.", "The relaxed crystal is itself among the listed phases, one built by analogy with a form of In₃GaSb₄.", "No moments survive from a start with parallel spins.", "The band gap is direct, at Γ."]}, "run_times": {"relaxation_and_ground_state": ["The learned potential PET-MAD, first guess at the structure, which DFT may not use (8 atoms): 12 s on 4 vCPUs (AMD EPYC).", "r²SCAN+rVV10 single point, 3 runs (8 atoms): from 15 s (147 k-points) to 31 s (32 k-points, spin-polarised) on 4 vCPUs, summing to 74 s.", "r²SCAN+rVV10 relaxation (8 atoms, 75 k-points, 4 steps): 47 s on 4 vCPUs (AMD EPYC).", "r²SCAN+rVV10 single point with band energies (8 atoms, 5×5×5 k-mesh, bands at 61 k-points): 16 s on 16 vCPUs (AMD EPYC).", "r²SCAN+rVV10 single point with band energies (8 atoms, 5×5×5 k-mesh, bands at 3 k-points): 15 s on 4 vCPUs (AMD EPYC).", "r²SCAN+rVV10+SOC single point with band energies, 2 runs (8 atoms, 75 k-points): 38 s (bands at 8 k-points) and 57 s (with a search for the band edges) on 16 vCPUs (AMD EPYC).", "Together these used 39 vCPU-minutes."]}}